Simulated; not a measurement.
{"formula": "Y2V4Zn3N3", "space_group": "C2/c", "property": "relaxed structure and formation energy", "method": {"name": "r²SCAN", "program": "dft", "known_error": "On magnetic metals in our tests, it missed measured formation enthalpies by 0.08 eV per atom and volumes by 2% on average. Its competing phases and elements may have used any of our builds. Put on one zero, their energies agreed within 0.13 meV per atom in nine of ten, but about one magnetic run in fifty ended in another state."}, "notes": ["A learned potential took the relaxation's first steps, and DFT finished it. No distortion of lower symmetry was looked for, except any that an order of spins or orbitals brings, so the crystal may be unstable against one.", "The hull is built from a list of measured and predicted phases of these elements, in the same method. Most of those were relaxed by a learned potential and then loosely by DFT, which in a few left the potential's cell as it was.", "In our tests the cohesive energies of 22 transition metals missed by 0.4 eV per atom on average, and a compound carries its elements' errors in proportion.", "The states at the Fermi level are averaged over about 0.1 eV.", "A label such as V1 counts that element's sites, in the structure's order.", "Our list of phases has no other structure of this formula, so none was compared."], "caution": "Some of these results are doubtful; see the notes after them.", "values": {"formation_energy_eV_per_atom": -0.944, "energy_above_hull_meV_per_atom": 64, "cohesive_energy_eV_per_atom": 4.75, "band_gap_eV": 0.0, "states_at_fermi_level_per_eV_per_atom": 0.37, "unenhanced_sommerfeld_coefficient_mJ_per_K2_per_mol_of_atoms": 0.86, "density_g_per_cm3": 6.35, "volume_Å3_per_atom": 13.51, "magnetic_order": "antiferromagnetic", "kind_of_order_is_decided_in_this_method": true, "net_moment_μB_per_formula_unit": 0.0, "dimensions_of_bonding": 3, "is_polar": false, "nearest_neighbours_Å": {"V–N": 1.99, "Y–N": 2.35, "Zn–Zn": 2.66}, "neighbours": {"Y": "3 N (1 at 2.35 and 2 at 2.38 Å), 8 V at 3.04 to 3.18 Å, 6 Zn at 3.12 to 3.25 Å and 2 Y at 3.48 and 3.54 Å", "V1 and V2": "3 N at 1.99 to 2.02 Å, 5 V (2 at 2.58 to 2.60 and 3 at 3.03 to 3.12 Å), 3 Zn at 2.80 to 2.84 Å and 4 Y at 3.04 to 3.18 Å", "Zn1 and Zn2": "4 Zn at 2.66 to 2.68 Å, 4 V at 2.80 to 2.84 Å and 4 Y at 3.12 to 3.25 Å", "N1 and N2": "4 V at 1.99 to 2.02 Å and 2 Y at 2.35 to 2.38 Å [NV₄Y₂ octahedron, angles 80 to 102°]"}, "lowest_mixture_of_other_formulas": [{"formula": "V2N", "space_group": "P-31m", "share_of_atoms": 0.5, "formation_energy_eV_per_atom": -1.094, "structure_is_from": "the Materials Project"}, {"formula": "YZn3", "space_group": "Pnma", "share_of_atoms": 0.333, "formation_energy_eV_per_atom": -0.407, "structure_is_from": "the Materials Project"}, {"formula": "YN", "space_group": "Fm-3m", "share_of_atoms": 0.167, "formation_energy_eV_per_atom": -1.959, "structure_is_from": "the Materials Project"}], "energy_above_that_mixture_meV_per_atom": 64}, "structure": {"cell": {"a": 9.232, "b": 5.342, "c": 13.506, "beta": 103.15}, "sites": [["Y", "8f", 0.0412, 0.08, 0.8824], ["V", "8f", 0.107, 0.4105, 0.0701], ["V", "8f", 0.2285, 0.4199, 0.429], ["Zn", "4e", 0, 0.4278, 0.25], ["Zn", "8f", 0.2461, 0.1626, 0.2499], ["N", "4c", 0.25, 0.25, 0], ["N", "8f", 0.0846, 0.2547, 0.5013]], "relaxed_in": "r²SCAN", "before_relaxation": {"source": "a calculated one from the Open Quantum Materials Database", "space_group": "C2/c", "cell": {"a": 9.277, "b": 5.361, "c": 13.499, "beta": 103.44}, "sites": [["Y", "8f", 0.0397, 0.0798, 0.882], ["V", "8f", 0.1073, 0.4101, 0.0693], ["V", "8f", 0.2297, 0.4208, 0.4308], ["Zn", "4e", 0, 0.4259, 0.25], ["Zn", "8f", 0.2467, 0.1609, 0.2506], ["N", "4c", 0.25, 0.25, 0], ["N", "8f", 0.0849, 0.2549, 0.5]]}}, "notes_on_the_results": {"notes": ["Through its 3 N, Y shares edges with 1 Y and 2 V, and corners with 1 Y (Y–N–Y 180°) and 8 V. Through its 3 N, each V shares edges with 1 Y and 2 V, and corners with 4 Y and 5 V (V–N–V 99 to 180°). That count leaves out Zn.", "The formation energy is relative to hcp Y (ferromagnetic in r²SCAN, unlike the real metal; the moments lower that metal by about 40 meV per Y atom), bcc V, hcp Zn and N₂ molecules.", "Only some starts reach its moments, and DFT often gives such a metal moments that the real one lacks, so this one's may not be real."]}, "run_times": {"relaxation_and_ground_state": ["The learned potential PET-OMat, first guess at the structure, which DFT may not use (24 atoms): 10 s on 4 vCPUs (AMD EPYC).", "r²SCAN single point, 64 runs: from 17 s (24 atoms, 36 k-points, spin-polarised) to 6.6 min (24 atoms, 120 k-points, spin-polarised, light settings) on 16 vCPUs (Intel Xeon), summing to 1.8 h.", "r²SCAN relaxation, 4 runs: from 21 s (24 atoms, 144 k-points, 4 steps) to 1.8 min (24 atoms, 144 k-points, spin-polarised, 5 steps) on 16 vCPUs (Intel Xeon), summing to 4.9 min.", "r²SCAN single point with band energies (48 atoms, 150 k-points, bands at 135 k-points, spin-polarised): 7.1 min on 16 vCPUs (Intel Xeon).", "Together these used 32 vCPU-hours."]}}